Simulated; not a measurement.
{"formula": "Bi5In2O12", "space_group": "C2/m", "property": "Bader charges", "method": {"name": "r²SCAN, with Bader's analysis of the density", "program": "our DFT code", "known_error": "In our tests on over 100 crystals, our DFT code's and VASP's mean charges of an element differed by 0.01 e in the median, and by about 0.3 e at most, in perchlorates, where our DFT code's match a calculation with all the electrons."}, "notes": ["Sites are numbered by element in the order of the structure's list, and are given only where an element's atoms differ by 0.05 e or more.", "A Bader charge is not an oxidation state: in a salt it's usually smaller, and in an alloy it also counts how the atoms share the space.", "Our own script averages the atoms' charges, and gives any maximum of the density on a bond between two like atoms of a non-metal or metalloid to those atoms.", "Electrons between the atoms, as in an electride, count as an atom's unless the density has a maximum there.", "The values leave out spin–orbit coupling.", "The remaining notes are on the crystal's structure and ground state.", "Without a U, r²SCAN can turn an insulating oxide or halide with moments into a metal.", "r²SCAN can give a metal moments that are too large, or that the real one lacks, and can choose the wrong order."], "caution": "The crystal's structure or ground state is in some doubt; see the notes after the results.", "structure": {"cell": {"a": 12.326, "b": 6.49, "c": 7.149, "beta": 105.92}, "sites": [["Bi", "2a", 0, 0, 0], ["Bi", "4i", 0.3063, 0, 0.6473], ["Bi", "4i", 0.309, 0, 0.1374], ["In", "4h", 0, 0.2412, 0.5], ["O", "4i", 0.0208, 0, 0.3101], ["O", "4i", 0.4944, 0, 0.6993], ["O", "8j", 0.1376, 0.2136, 0.0408], ["O", "8j", 0.1776, 0.2946, 0.6026]], "relaxed_in": "r²SCAN", "starting_structure": "a calculated one from the Alexandria database"}, "values": {"mean_charges_e": {"Bi": 2.12, "In": 1.95, "O": -1.21}, "charges_of_unlike_sites_e": {"Bi1": 2.54, "Bi2": 1.96, "Bi3": 2.06, "O1": -1.24, "O2": -1.27, "O3": -1.13, "O4": -1.24}, "mean_basin_volumes_Å3": {"Bi": 16.9, "In": 11.4, "O": 14.0}}, "ground_state": {"method": "r²SCAN", "program": "our DFT code", "energy_above_hull_meV_per_atom": 85, "magnetic_order": "ferromagnetic", "kind_of_order_is_decided_in_this_method": false}, "notes_on_the_results": {"notes": ["The remaining notes are on the crystal's structure and ground state.", "The magnetic order is undecided, since the lowest states are too close to rank with confidence.", "By the formula's charges, its Bi has a partly filled s shell, so in the real crystal those ions may split into two valences, and have no moments. In our tests the lowest forms of BaBiO₃, SrBiO₃ and BiO₂ had two Bi sites and no moments."]}, "run_times": {"this_property": ["Our DFT code, r²SCAN single point with Bader charges (19 atoms, 360 k-points, spin-polarised): 69 s on 16 vCPUs (AMD EPYC)."]}}